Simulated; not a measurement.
{"formula": "TiTaN2", "space_group": "P4/mmm", "property": "shifts of the vibrations at Γ with pressure", "method": {"name": "harmonic modes at Γ, from force constants by perturbation theory in r²SCAN, in cells with 2% less and more volume, with the shape and atoms relaxed", "program": "The DFT code, with our own scripts for the modes and their slopes", "known_error": "In our only test on a metal, Sb, the slope was nearly twice the measured one, while in 14 insulators without moments, half of 62 measured slopes, all under 10 cm⁻¹ per GPa, were met within 0.4."}, "notes": ["A Grüneisen parameter is −d ln ν/d ln V, and a slope is that times the frequency over the bulk modulus, both at zero pressure and 0 K.", "In our tests, two codes' Grüneisen parameters differed by up to 0.15 for lines above 170 cm⁻¹, and mostly by up to 0.4 for those from 90 to 150, and none under 90 was compared. For a line near 90 cm⁻¹ that pressure softens fast, they were −5.9 and −4.4.", "The k-points can move a metal's low modes far: in our tests a denser mesh raised one by half in one metal, and made a large imaginary one real in another.", "Wavevectors q are in the reciprocal axes of the conventional cell.", "The values leave out spin–orbit coupling."], "caution": "Some of these results are doubtful; see the notes after them.", "values": {"highest_mode_slope_cm-1_per_GPa": 3.5, "highest_mode_gruneisen_parameter": 2.11, "least_gruneisen_parameter_of_modes_from_50_cm-1": 1.0, "modes": [{"frequency_cm-1": 139, "symmetry": "A2u", "allowed_in": "infrared", "gruneisen_parameter": 1.0, "slope_cm-1_per_GPa": 0.4, "kinetic_energy_and_motion": "Ti 63%, Ta 24%"}, {"frequency_cm-1": 160, "symmetry": "Eu", "allowed_in": "infrared", "gruneisen_parameter": 1.2, "slope_cm-1_per_GPa": 0.6, "kinetic_energy_and_motion": "Ti 66%, Ta 24%"}, {"frequency_cm-1": 467, "symmetry": "Eu", "allowed_in": "infrared", "gruneisen_parameter": 2.27, "slope_cm-1_per_GPa": 3.2, "kinetic_energy_and_motion": "N 84%; stretches Ti–N"}, {"frequency_cm-1": 485, "symmetry": "A2u", "allowed_in": "infrared", "gruneisen_parameter": 2.27, "slope_cm-1_per_GPa": 3.4, "kinetic_energy_and_motion": "N 84%; stretches Ti–N and Ta–N"}, {"frequency_cm-1": 521, "symmetry": "Eu", "allowed_in": "infrared", "gruneisen_parameter": 2.22, "slope_cm-1_per_GPa": 3.6, "kinetic_energy_and_motion": "N 95%; stretches Ta–N"}, {"frequency_cm-1": 536, "symmetry": "A2u", "allowed_in": "infrared", "gruneisen_parameter": 2.11, "slope_cm-1_per_GPa": 3.5, "kinetic_energy_and_motion": "N 93%; stretches Ta–N and Ti–N"}], "bulk_modulus_GPa": 326, "percent_change_of_axes_for_1_percent_of_volume": {"a": 0.34, "c": 0.32}}, "structure": {"cell": {"a": 3.061, "c": 4.31}, "sites": [["Ti", "1a", 0, 0, 0], ["Ta", "1d", 0.5, 0.5, 0.5], ["N", "1b", 0, 0, 0.5], ["N", "1c", 0.5, 0.5, 0]], "relaxed_in": "r²SCAN", "starting_structure": "an ordered model of a disordered alloy, made by putting other elements into a structure from the Materials Project or the Crystallography Open Database and relaxing it with the learned potential PET-OMat"}, "ground_state": {"method": "r²SCAN", "program": "dft", "energy_above_hull_meV_per_atom": 154, "magnetic_order": "none"}, "notes_on_the_results": {"notes": ["If it's really a metal, free electrons largely hide the infrared lines.", "Its harmonic spectrum, by frozen waves, has a mode of 37i cm⁻¹ at q = (1/2, 1/4, 1/4), so the crystal may distort at 0 K, and all of this is for the undistorted structure."]}, "run_times": {"this_property": ["r²SCAN relaxation in a fixed cell, 7 runs (4 atoms, 4,950 k-points, 1 step): 4 to 8 s each on 16 vCPUs (AMD EPYC), summing to 42 s.", "r²SCAN DFPT Γ-point phonons with their ground state, 3 runs (4 atoms, 4,840 k-points): 98 s to 2.5 min each on 16 vCPUs (AMD EPYC), summing to 6.2 min.", "Together these used 1.8 vCPU-hours."]}}